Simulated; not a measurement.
{"formula": "C7H8CuIN2O", "space_group": "P-1", "property": "refractive index and optical absorption", "method": {"name": "r²SCAN+rVV10 by independent particles, moved to HSE06's gap, without excitons, local fields, phonons or spin–orbit coupling", "program": "dft", "known_error": "In our tests on 54 crystals with direct gaps over 1.2 eV, it missed the refractive index measured below the gap by 3% on average, while Abbe numbers were about a quarter too high, and absorption near the edge was often only half the measured."}, "notes": ["Local fields would lower the index and the absorption most for light polarised perpendicular to its chains. If p, d or f levels of I form a band edge, spin–orbit coupling mixes them, which can brighten a weak or forbidden transition, though not one that parity forbids, and can shrink the spread between polarisations.", "The onsets share the error of HSE06's gap. In our tests on 80 compounds of Cu or Ag, HSE06 missed the measured gap by 0.35 eV on average, and was usually too narrow.", "Coordinates of k are in the reciprocal axes of the conventional cell.", "The remaining notes are on the crystal's structure and ground state.", "r²SCAN binds monovalent Cu in halides too weakly against divalent Cu and the metal, by 0.3 to 0.5 eV for each Cu atom in our tests against measurement. So it makes the real CuCl, CuBr and CuI unstable, and halides with less Cu too stable.", "r²SCAN+rVV10 puts Cu's and Ag's filled d levels too high, so such a compound's gap is typically 0.6 to 1.1 eV too narrow, and can close."], "structure": {"cell": {"a": 7.392, "b": 7.89, "c": 8.77, "alpha": 111.71, "beta": 99.87, "gamma": 107.61}, "sites": [["N", "2i", 0.1653, 0.133, 0.4091], ["N", "2i", 0.2528, 0.6338, 0.706], ["H", "2i", 0.0388, 0.7447, 0.1802], ["H", "2i", 0.104, 0.6895, 0.52], ["H", "2i", 0.205, 0.2725, 0.9099], ["H", "2i", 0.1276, 0.2538, 0.6997], ["H", "2i", 0.1907, 0.0747, 0.0474], ["H", "2i", 0.3607, 0.881, 0.1373], ["H", "2i", 0.3907, 0.1286, 0.5404], ["H", "2i", 0.396, 0.6018, 0.9113], ["Cu", "2i", 0.3073, 0.4264, 0.5296], ["C", "2i", 0.0034, 0.9829, 0.7138], ["C", "2i", 0.0784, 0.2034, 0.7922], ["C", "2i", 0.1209, 0.8868, 0.7748], ["C", "2i", 0.1529, 0.7315, 0.6574], ["C", "2i", 0.2031, 0.9479, 0.9514], ["C", "2i", 0.2991, 0.842, 0.0017], ["C", "2i", 0.3191, 0.6858, 0.8763], ["O", "2i", 0.2599, 0.0246, 0.4586], ["I", "2i", 0.3392, 0.5466, 0.2857]], "relaxed_in": "r²SCAN+rVV10", "starting_structure": "a measured one from the Crystallography Open Database"}, "values": {"refractive_index_at_long_wavelengths": 1.93, "electronic_permittivity": 3.72, "refractive_index_at_589_nm": 2.02, "refractive_index_at_589_nm_by_polarisation": {"at 46° from c": 1.82, "at 42° from b": 2.05, "at 50° from a": 2.19}, "birefringence_at_long_wavelengths": 0.311, "birefringence_at_589_nm": 0.367, "abbe_number": 9.3, "onset_of_direct_absorption_at_1_per_μm_eV": 2.84, "onset_above_band_gap_eV": 0.04, "onset_of_direct_absorption_at_10_per_μm_eV": 3.24, "direct_absorption_at_589_nm_per_μm": 0, "efficiency_of_an_ideal_solar_cell_0.5_μm_thick_by_direct_absorption_percent": 6.4}, "ground_state": {"method": "r²SCAN+rVV10", "program": "dft", "energy_above_hull_meV_per_atom": 277, "magnetic_order": "none"}, "notes_on_the_results": {"notes": ["Every transition is moved up by 1.11 eV, which makes the least direct gap 2.84 eV, as in HSE06. The band gap in HSE06 is 2.80 eV, and without phonons nothing is absorbed between the two.", "The transition across r²SCAN+rVV10's least direct gap, at the zone-boundary point k = (0, 0.5, −0.5), is weak: its Kane energy 2|p|²/m is 0.24 eV, as a mean over polarisations. The first transition at that point whose mean Kane energy is 1 eV or more lies 2.11 eV higher.", "Some polarisation reaches 1 per μm at 2.84 eV, and at 3.01 eV all of them do, a spread of 0.17 eV. The first polarisation lies at 19° from a and the last at 35° from c, 87° apart.", "Up to 10 eV, the mean ε₂, smoothed, has 5 peaks, of which the lowest in energy and the most prominent are 1.9 at 3.7 eV, 2.6 at 5.6 eV, 3.2 at 6.8 eV and 3.0 at 7.5 eV.", "Sunlight (AM1.5G) offers 3.1 mA/cm² above the band gap of 2.80 eV, of which a film 500 nm thick on a mirror, with no reflection at its front, absorbs 2.8. With only the radiative loss of a perfect absorber with that gap, a film's efficiency would be 6.4%."]}, "run_times": {"this_property": ["HSE06 single point with band energies (40 atoms, 3×3×3 k-mesh, bands at 7 k-points): 30 s on 32 vCPUs (AMD EPYC).", "r²SCAN+rVV10 single point with independent-particle optics, 2 runs (40 atoms, 48 k-points): 31 s (1 k-point for the optics, 53 empty bands) and 4.5 min (101 empty bands) on 16 vCPUs (AMD EPYC).", "Together these used 97 vCPU-minutes."]}}